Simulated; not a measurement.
{"formula": "TmBi2O4Cl", "space_group": "P4/mmm", "property": "Seebeck coefficient against doping and temperature", "of": {"carriers": "holes"}, "method": {"name": "Boltzmann equation at a constant relaxation time, on r²SCAN's bands with spin–orbit coupling", "program": "VASP 6.6.1 and BoltzTraP2 26.3.1", "known_error": "In our only tests with gaps over 1 eV in r²SCAN, on three oxides and TiCoSb, whose gaps reach 2.2 eV, it fell short of all 14 measured coefficients, typically by a third."}, "notes": ["The bands are VASP's, with its own PAW files, since our DFT code can't give spin–orbit coupling with the PAW files that we made to hold 4f in the core. So their gap without the coupling can differ from the ground state's.", "BoltzTraP2 interpolated the bands from 214 k-points that symmetry leaves distinct, and misses further points near the edges by about 1 meV.", "Each mass is that of one parabolic band with as many holes and the same conductivity or Seebeck coefficient.", "The values without an axis are for grains of all orientations side by side.", "While one sign of carrier conducts, the coefficient depends on how the relaxation time changes with energy, and not on its length. The second set of values has scattering in proportion to the density of states, which in doped crystals missed measurements by more, nearly always falling short, and sometimes had the wrong sign.", "Doping only moves the Fermi level in the static crystal's bands, which is crude at 10²¹ per cm³. Phonon drag and polarons are left out, and whether the crystal can be so doped or so heated isn't calculated.", "The remaining notes are on the crystal's structure and ground state.", "Tm is calculated as trivalent, with its 4f electrons held in the core, so their moment and levels are left out. Its PAW file is pslibrary's, regenerated with an added f projector that was set by agreement with VASP.", "Tm's empty 4f level may really lie below the conduction band, and narrow the gap.", "The gap in r²SCAN is typically 20 to 30% too narrow, by our tests.", "With spin–orbit coupling a gap in r²SCAN is usually too narrow, so it needn't be nearer the real one than the gap without.", "The ground state's values with spin–orbit coupling are our DFT code's without it, plus the changes that VASP finds in r²SCAN, since our DFT code can't add it with our PAW files that hold 4f electrons in the core."], "caution": "Some of these results are doubtful; see the notes after them.", "values": {"net_doping_per_cm3": [1e+18, 1e+19, 1e+20, 1e+21], "seebeck_coefficient_microvolt_per_K": {"300 K": [577, 380, 193, 80], "600 K": [692, 495, 302, 144], "900 K": [760, 562, 366, 186]}, "seebeck_coefficient_with_scattering_by_density_of_states_microvolt_per_K": {"300 K": [518, 321, 139, -4], "600 K": [610, 412, 219, 58], "900 K": [679, 481, 286, 118]}, "seebeck_coefficient_by_axis_microvolt_per_K": {"a": {"300 K": [574, 377, 191, 77], "600 K": [692, 494, 302, 148], "900 K": [766, 568, 372, 195]}, "c": {"300 K": [582, 385, 199, 85], "600 K": [693, 495, 302, 134], "900 K": [746, 548, 351, 163]}}, "conductivity_over_relaxation_time_1e18_per_ohm_m_s": {"300 K": [0.028, 0.27, 2.7, 21], "600 K": [0.022, 0.22, 2.2, 18], "900 K": [0.018, 0.18, 1.8, 16]}, "conductivity_over_relaxation_time_by_axis_1e18_per_ohm_m_s": {"a": {"300 K": [0.029, 0.29, 2.8, 21], "600 K": [0.023, 0.23, 2.3, 19], "900 K": [0.019, 0.19, 1.9, 17]}, "c": {"300 K": [0.024, 0.24, 2.4, 20], "600 K": [0.02, 0.2, 2.0, 17], "900 K": [0.016, 0.16, 1.6, 13]}}, "undoped_seebeck_coefficient_microvolt_per_K": {"900 K": -633}, "undoped_seebeck_coefficient_with_scattering_by_density_of_states_microvolt_per_K": {"900 K": -979}, "undoped_seebeck_coefficient_by_axis_microvolt_per_K": {"a": {"900 K": -671}, "c": {"900 K": -508}}, "undoped_conductivity_over_relaxation_time_1e18_per_ohm_m_s": {"900 K": 0.00013}, "undoped_conductivity_over_relaxation_time_by_axis_1e18_per_ohm_m_s": {"a": {"900 K": 0.00015}, "c": {"900 K": 9.3e-05}}, "undoped_carriers_of_each_sign_per_cm3": {"900 K": 1300000000000000.0}, "fermi_level_below_the_valence_band_top_eV": {"300 K": [-0.11, -0.05, 0.02, 0.15], "600 K": [-0.28, -0.16, -0.04, 0.12], "900 K": [-0.49, -0.31, -0.13, 0.07]}, "conductivity_mass_in_electron_masses": {"300 K": [1.0, 1.0, 1.1, 1.3], "600 K": [1.3, 1.3, 1.3, 1.6], "900 K": [1.6, 1.6, 1.6, 1.8]}, "seebeck_mass_in_electron_masses": {"300 K": [1.9, 1.9, 1.9, 2.8], "600 K": [2.3, 2.3, 2.4, 2.9], "900 K": [2.6, 2.6, 2.7, 2.8]}, "highest_power_factor_over_relaxation_time_1e10_W_per_m_K2_s": {"300 K": 13, "600 K": 37, "900 K": 54}, "doping_at_that_power_factor_per_cm3": {"300 K": 1e+21, "600 K": 1e+21, "900 K": 1e+21}, "seebeck_coefficient_at_that_power_factor_microvolt_per_K": {"300 K": 80, "600 K": 144, "900 K": 186}, "with_a_coefficient_of_at_least_100_microvolt_per_K": {"highest_power_factor_over_relaxation_time_1e10_W_per_m_K2_s": {"300 K": 12}, "doping_at_that_power_factor_per_cm3": {"300 K": 5e+20}, "seebeck_coefficient_at_that_power_factor_microvolt_per_K": {"300 K": 101}}, "gap_of_these_bands_eV": 1.76}, "structure": {"cell": {"a": 3.83, "c": 8.946}, "sites": [["Tm", "1a", 0, 0, 0], ["Bi", "2h", 0.5, 0.5, 0.2756], ["O", "4i", 0, 0.5, 0.1502], ["Cl", "1b", 0, 0, 0.5]], "relaxed_in": "r²SCAN", "starting_structure": "a measured one from the Crystallography Open Database"}, "ground_state": {"method": "r²SCAN", "program": "our DFT code", "energy_above_hull_meV_per_atom": 0, "magnetic_order_without_4f_moments": "none"}, "notes_on_the_results": {"notes": ["The bands have a gap of 1.76 eV, against a gap of 1.92 eV without spin–orbit coupling. The 4f electrons of Tm are held in the core. That leaves out their moments, which would scatter the carriers, and their levels, which may lie in the gap and trap them.", "Within 0.3 eV of their top, the valence bands have maxima at R (2 valleys), at a point near k = (0.18, 0, 0) (4 valleys, 0.17 eV lower) and at M (one valley, 0.26 eV lower). Here k is in the reciprocal axes of the conventional cell. Valleys with a barrier of under 15 meV between them count as one.", "The undoped values hang on the gap, and the coefficient above all on the assumption that electrons and holes have the same relaxation time. At 900 K they hold only for a perfect crystal, since a real one's defects can outnumber so few carriers. At 900 K the coefficient can be tens of μV/K off, since the sums count no state over 18 kT from the Fermi level. At 300 and 600 K the gap is too wide for the sums to give them.", "The highest power factor is sought among the dopings of 10¹⁷ to 10²¹ per cm³ that give the coefficient the carriers' own sign, and leave the Fermi level within 0.5 eV of the gap. At 300, 600 and 900 K it is still rising at one of those limits. At 300 K its coefficient is under 100 μV/K in size, so the carriers' own conduction of heat would leave a poor thermoelectric.", "The remaining notes are on the crystal's structure and ground state.", "The ground state's band edges weren't searched for again with spin–orbit coupling, so its gap with that may be too wide."]}, "run_times": {"this_property": ["VASP, r²SCAN single point, 2 runs (8 atoms): 38 s (32 k-points, light settings) and 1.8 min (144 k-points) on 4 vCPUs (AMD EPYC).", "VASP, r²SCAN single point with band energies (8 atoms, 72 k-points, bands at 84 k-points): 3.8 min on 4 vCPUs (AMD EPYC).", "VASP, r²SCAN+SOC single point with band energies, 3 runs (8 atoms, 72 k-points): from 4.9 min (bands at 40 k-points) to 13 min (bands at 156 k-points) on 16 vCPUs (AMD EPYC), summing to 23 min.", "BoltzTraP2, band interpolation and Boltzmann transport (8 atoms, 5 bands, 214 irreducible k-points): 4 s on 4 vCPUs (AMD EPYC).", "BoltzTraP2, band interpolation and search for valleys (8 atoms, 5 bands, 214 irreducible k-points): 2 s on 4 vCPUs (AMD EPYC).", "Together these used 6.6 vCPU-hours."]}}